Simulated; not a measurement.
{"formula": "HgCd3Se4", "space_group": "Pmn2_1", "property": "point defect", "of": {"defect": "Se on Cd's site", "site": ["Cd", "2a", 0, 0.8335, 0.5008]}, "method": {"name": "r²SCAN+rVV10 supercell at one k-point, searched from several starting structures in PBEsol, corrected for its size, and set against HSE06's band edges", "program": "VASP 6.6.1, with our DFT code for the band edges and the permittivity, and pydefect 0.10.1 for the correction"}, "notes": ["Charges from +4 to −2 were calculated, in a supercell of 48 atoms whose images lie 10.3 Å apart. There, at one mean-value k-point, away from Γ, VASP relaxed 31 defect structures with PBEsol, and then, with r²SCAN+rVV10, the best at each charge that the defect held. A relaxation stops, often at its first step in the second functional, once it is predicted to gain under 4 meV more in the first or 8 meV in the second, and that gain is counted. One that runs out of steps may have up to 50 meV left. The size correction (after Kumagai and Oba) uses a static permittivity of 11.6 to 12.4 by axis. Of two sites it is on the one that is lowest at a charge of +4, by 0.08 eV in PBEsol. Its other charges were started only there, and on another site its levels may differ.", "The remaining notes are on the crystal's structure and ground state.", "Without spin–orbit coupling, a narrow gap in r²SCAN+rVV10 of a compound of Sb, Te, Hg or Tl can be too wide as well as too narrow.", "With spin–orbit coupling a gap in r²SCAN+rVV10 is usually too narrow, so it needn't be nearer the real one than the gap without."], "caution": "Some of these results are doubtful; see the notes after them.", "structure": {"cell": {"a": 8.643, "b": 7.488, "c": 7.061}, "sites": [["Hg", "2a", 0, 0.1661, 0], ["Cd", "2a", 0, 0.8335, 0.5008], ["Cd", "4b", 0.25, 0.6665, 0.0006], ["Se", "2a", 0, 0.1665, 0.6222], ["Se", "2a", 0, 0.8311, 0.1261], ["Se", "4b", 0.2485, 0.6658, 0.626]], "relaxed_in": "r²SCAN+rVV10", "starting_structure": "a calculated one from the Alexandria database"}, "values": {"host_band_gap_eV": 1.14, "stable_charges": [2, 1, 0], "transition_levels": [{"charges": "+2/+1", "above_valence_band_eV": 0.2, "below_conduction_band_eV": 0.93}, {"charges": "+1/0", "above_valence_band_eV": 0.4, "below_conduction_band_eV": 0.73}], "formation_energy_with_fermi_level_at_valence_band_top_eV": {"+2": 0.73, "+1": 0.94, "0": 1.34, "-1": 2.75, "-2": 3.95}, "formation_energy_with_fermi_level_in_mid_gap_eV": 1.34, "growth_for_these_energies": {"favours_the_defect": "most", "chemical_potentials_from_elements_at_0_K_eV": {"Se": 0.0, "Cd": -1.45}, "in_equilibrium_with": ["the phases into which the crystal would decompose, in its place", "elemental Se", "solid CdSe from the Materials Project"]}, "opposite_growth": {"chemical_potentials_from_elements_at_0_K_eV": {"Se": -0.51, "Cd": -0.95}, "in_equilibrium_with": ["the phases into which the crystal would decompose, in its place", "elemental Hg", "solid CdSe from the Materials Project", "solid HgSe from the Materials Project"], "adds_to_formation_energy_eV": 1.01}, "unpaired_electrons": {"+2": 0, "+1": 1, "0": 0}, "capture_of_a_carrier": {"charge_before": 1, "captures": "electron", "zero_phonon_line_eV": 0.73, "relaxation_energy_eV": 0.53, "mean_phonon_energy_meV": 16, "huang_rhys_factor": null, "classical_barrier_to_nonradiative_capture_eV": 0.02, "emission_peak_if_radiative_eV": null, "emission_width_at_300_K_eV": null}}, "ground_state": {"method": "r²SCAN+rVV10", "program": "our DFT code", "energy_above_hull_meV_per_atom": 11, "magnetic_order": "none"}, "notes_on_the_results": {"notes": ["Aligned by the mean electrostatic potential, HSE06's valence-band top lies 0.26 eV below r²SCAN+rVV10's, and its conduction-band bottom 0.26 eV above r²SCAN+rVV10's, whose gap is 0.62 eV with the supercell's settings. These values leave out spin–orbit coupling, which narrows the ground state's gap by 0.11 eV. Unless it is said below, a deep level stays put while those edges move, so its depth changes by that edge's shift.", "No negative state was found to be stable in the gap (though the crossing (0/−1) lies only 0.28 eV inside the conduction band).", "At a charge of +2, it has 4 Se at 2.49 to 2.70 Å, where Cd had 4 Se at 2.64 Å. At a charge of +1, with one unpaired electron and 79% of the atoms' spin on two Se, it has 4 Se at 2.52 to 3.03 Å, where Cd had 4 Se at 2.64 Å, and lies 0.5 Å off the site. At a charge of 0, it has 3 Se at 2.54 to 2.60 Å, where Cd had 4 Se at 2.64 Å (of which 1 Se is now 3.38 Å away), and lies 0.9 Å off the site.", "At a charge of −2 it or the atoms near it can rearrange, but the best such structure that was found misses being stable by 0.34 eV where it comes nearest: it has 1 Se at 2.38 Å and 1 Hg at 2.60 Å, where Cd had 4 Se at 2.64 Å (of which 3 Se are now 3.13 to 3.63 Å away), and lies 1.9 Å off the site, and one Se atom has moved 1.2 Å away from the defect's site.", "These energies put the crystal 11 meV per atom above its competing phases of other formulas, which is within the functional's error, so it is taken as level with them, which narrows the chemical potentials' range or fixes them.", "At a charge of +1 the defect can capture an electron from the conduction-band bottom, which frees 0.73 eV. The atoms then move, by 14.1 amu^½ Å in mass-weighted distance, and give 0.53 eV to phonons, so the emission peaks at 0.21 eV. Of that relaxation, 0.08 eV is the correction for the cell's size, mostly for the ions' polarisation beyond it. The motion and its forces are only those within the cell. By the forces that set off that motion, the phonons' mean energy is 16 meV, and so the Huang–Rhys factor is 32. That makes the band 0.22 eV wide at half its height in the cold, and 0.40 eV at 300 K. The two states' parabolas cross 0.02 eV up, which is the classical barrier to capture without light. Any error in HSE06's gap passes into these energies. Stiff modes rule the phonons' mean energy, and far softer ones the atoms' motion, so that Huang–Rhys factor can't be trusted. By these energies so much of what the capture frees goes to phonons that it would hardly give light, so its peak and width are only for information. In our tests in GaN, this method's emission peaks were 0.15 to 0.9 eV too low.", "That near the valence-band top, and at so high a charge, (+2/+1) may not lie in the gap at all, given the error of the correction for the cell's size.", "The level (+2/+1) lies inside r²SCAN's own valence band, and would leave the gap if it moved with that edge to HSE06's. The charge +1 is stable by only 0.10 eV, which is within this method's error, so it may not be stable at all. Only the nearest neighbours are listed, so longer bonds may be left out.", "Another form of this crystal is 1 meV per atom lower, so this one may be unstable to a distortion that this supercell can't hold.", "The remaining notes are on the crystal's structure and ground state.", "The ground state's band edges weren't searched for again with spin–orbit coupling, so its gap with that may be too wide."], "on_the_method": {"known_error": "This sort of defect wasn't checked systematically, but donors' levels deeper than 0.1 eV were 0.4 eV from measured ones on average, and anion vacancies' 0.6 eV; formation energies were 0.5 eV off for Schottky and Frenkel pairs, nearly all in halides, and a like calculation of neutral oxygen vacancies was 0.8 eV off."}}, "run_times": {"this_property": ["Our DFT code, r²SCAN single point, 2 runs (16 atoms): 14 s (24 k-points) and 29 s (96 k-points) on 4 vCPUs (AMD EPYC).", "Our DFT code, r²SCAN single point with band energies (16 atoms, 54 k-points, bands at 90 k-points): 44 s on 16 vCPUs (AMD EPYC).", "Our DFT code, r²SCAN single point with band energies (16 atoms, 54 k-points, bands at 4 k-points): 20 s on 4 vCPUs (AMD EPYC).", "Our DFT code, HSE06 single point (16 atoms, 36 k-points): 2.6 min on 32 vCPUs (AMD EPYC).", "Our DFT code, r²SCAN single point with band energies (16 atoms, 54 k-points, bands at 4 k-points): 40 s on 4 vCPUs (AMD EPYC).", "Our DFT code, r²SCAN DFPT Γ-point phonons, permittivity and Born charges with their ground state (16 atoms, 96 k-points, further k-points of its own for the field's response): 5.3 min on 16 vCPUs (AMD EPYC).", "pydefect, finite-size charge corrections, 29 runs: 2 to 3 s each on 4 vCPUs (AMD EPYC), summing to 67 s.", "Its runs, timed or not, include those on the perfect crystal, and any on an element, but not those behind its hull of competing phases."]}}